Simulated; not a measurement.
{"formula": "C12H10N2S6", "space_group": "P-1", "property": "orbital make-up of the electronic states", "method": {"name": "r²SCAN+rVV10, with Löwdin's projections of the states", "program": "our DFT code", "known_error": "In our tests on 61 crystals, our DFT code and VASP agreed within 0.05 eV on a centre and 1 point on a share nine times in ten, but another choice of orbitals often changes a share by 10 to 60% of itself, and typically moves a centre by 0.1 eV, or by 0.3 for an early metal's d and 0.7 for a metal's p."}, "notes": ["Our DFT code projects the states on free atoms' orbitals, made orthogonal by Löwdin's method, and our own script averages over energy, so counts and shares are approximate.", "A shell's centre is the mean energy of the middle 80% of its filled states, over all its element's atoms, and its marks are the means around their 10% and 90% points. Its count includes its share of the bonds, so a formally empty shell has one too.", "Energies are from the valence-band top, and states are counted down to −12 eV. A shell may have gaps between its marks, so its centre is a mean and needn't be a level. Weight in a distant band can pull a mark far out, and the centre too.", "The shares of the highest filled and the lowest empty state are means over any states that are degenerate with them. Those within 0.3 eV can differ, since a flatter band nearby can outweigh that state.", "The rest of the states lies in shells that aren't named, such as most elements' outer s, or in no orbital, as between the atoms."], "caution": "Some of these results are doubtful; see the notes after them.", "structure": {"cell": {"a": 7.684, "b": 8.734, "c": 12.371, "alpha": 75.74, "beta": 77.55, "gamma": 73.1}, "sites": [["C", "2i", 0.0034, 0.0568, 0.2488], ["C", "2i", 0.0101, 0.6855, 0.4129], ["C", "2i", 0.0119, 0.4354, 0.7544], ["C", "2i", 0.0599, 0.8622, 0.6597], ["C", "2i", 0.0651, 0.7381, 0.491], ["C", "2i", 0.189, 0.3692, 0.7123], ["C", "2i", 0.2396, 0.6863, 0.0071], ["C", "2i", 0.242, 0.7987, 0.623], ["C", "2i", 0.2629, 0.508, 0.0625], ["C", "2i", 0.3342, 0.0917, 0.9138], ["C", "2i", 0.3825, 0.8028, 0.678], ["C", "2i", 0.4706, 0.1599, 0.8203], ["H", "2i", 0.1423, 0.7232, 0.9475], ["H", "2i", 0.189, 0.7653, 0.0689], ["H", "2i", 0.2071, 0.1014, 0.8838], ["H", "2i", 0.307, 0.4303, -0.0005], ["H", "2i", 0.2987, 0.1546, 0.9847], ["H", "2i", 0.3628, 0.4648, 0.1211], ["H", "2i", 0.3714, 0.7065, 0.9604], ["H", "2i", 0.3936, 0.9627, 0.9447], ["H", "2i", 0.4043, 0.8425, 0.1501], ["H", "2i", 0.5122, 0.0922, 0.7517], ["N", "2i", 0.0578, 0.9884, 0.1743], ["N", "2i", 0.4955, 0.8046, 0.726], ["S", "2i", 0.0478, 0.4587, 0.1358], ["S", "2i", 0.1005, 0.1582, 0.4112], ["S", "2i", 0.16, 0.5754, 0.3146], ["S", "2i", 0.2238, 0.2803, 0.5939], ["S", "2i", 0.297, 0.7069, 0.5058], ["S", "2i", 0.3821, 0.376, 0.7609]], "relaxed_in": "r²SCAN+rVV10", "starting_structure": "a measured one from the Crystallography Open Database"}, "values": {"filled_shells": {"C 2p": {"electrons_per_atom": 2.6, "centre_eV": -6.16, "lower_mark_eV": -9.9, "upper_mark_eV": -3.3}, "H 1s": {"electrons_per_atom": 0.7, "centre_eV": -6.13, "lower_mark_eV": -10.9, "upper_mark_eV": -4.0}, "N 2p": {"electrons_per_atom": 3.4, "centre_eV": -5.21, "lower_mark_eV": -6.3, "upper_mark_eV": -3.8}, "S 3p": {"electrons_per_atom": 3.8, "centre_eV": -4.68, "lower_mark_eV": -8.6, "upper_mark_eV": -1.4}}, "shares_within_0.3_eV_of_the_valence_band_top_percent": {"S 3p": 60, "C 2p": 35, "N 2p": 2, "the rest": 3}, "shares_within_0.3_eV_of_the_conduction_band_bottom_percent": {"C 2p": 53, "N 2p": 27, "S 3p": 15, "the rest": 5}, "shares_of_the_highest_filled_state_percent": {"S 3p": 61, "C 2p": 34, "N 2p": 2, "the rest": 2}, "shares_of_the_lowest_empty_state_percent": {"C 2p": 53, "N 2p": 27, "S 3p": 14, "the rest": 5}}, "ground_state": {"method": "r²SCAN+rVV10", "program": "our DFT code", "energy_above_hull_meV_per_atom": 314, "magnetic_order": "none"}, "notes_on_the_results": {"notes": ["What a shell has below the lowest energy that is counted, as in the 2s bands of N, O and F, is left out, so its count can be short. That limit may run through a band here, so the marks and centres of H 1s may depend on it.", "The remaining notes are on the crystal's structure and ground state.", "Its volume ends 7% smaller than in the measured structure from which it began. The calculation leaves out thermal and zero-point expansion.", "In our tests on crystals of molecules, so narrow a gap in r²SCAN+rVV10 was typically 25 to 40% narrower than HSE06's, which may itself be too narrow."]}, "run_times": {"this_property": ["Our DFT code, r²SCAN+rVV10 single point with density of states (60 atoms, 48 k-points, 280-point k-mesh for the density of states): 2.8 min on 16 vCPUs (AMD EPYC)."]}}